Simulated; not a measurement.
{"series": "Competing phases: rutile TiO₂ with 2 M for Ti and 4 Sb for Ti in 12 formula units, in the lowest arrangement found, stress-free", "what_changes": "M", "about": "These values are gathered from the members' own records, and the series may have further members that aren't given here. A pair of members is compared in the methods that have both. The methods disagree on it if two put it in opposite orders, each by more than any stated margin, and it's otherwise too close to tell if one is within that margin. Signs are counted likewise. A percentage is null where the mean size is within the margin. Agreement between methods doesn't show that they're right.", "quantities": [{"quantity": "the anatase phase's energy over the rutile one's, in meV per formula unit", "methods_and_checks": ["DFT in VASP at 0 K, in small ordered cells, from structures that the learned potential PET-MAD proposed. Each functional has its own relaxations, but for HSE06, which is on the r²SCAN+rVV10 structures. Of the checks against measurements that bear on such cells, r²SCAN+rVV10 passed none and missed 1, as the members' records say. A doped cell is one arrangement in one shape of cell, either of which can decide the sign of a change. Every method here puts undoped anatase, brookite and α-PbO₂-type TiO₂ below rutile, though all three are measured to lie above it."], "members": [{"member": "Mg", "note": "As the cell repeats, its added Sb and Mg atoms form endless sheets of sites under 4.7 Å apart.", "r²SCAN+rVV10": 128.6, "PBEsol": 65.6, "LDA": 100.7, "HSE06": 44.9}, {"member": "Zn", "note": "As the cell repeats, its added Sb and Zn atoms form an endless network of sites under 4.7 Å apart.", "r²SCAN+rVV10": 128.2, "PBEsol": 62.7, "LDA": 103.9}]}, {"quantity": "the α-PbO₂-type phase's energy over the rutile one's, in meV per formula unit", "methods_and_checks": ["DFT in VASP at 0 K, in small ordered cells, from structures that the learned potential PET-MAD proposed. Each functional has its own relaxations, but for HSE06, which is on the r²SCAN+rVV10 structures. Of the checks against measurements that bear on such cells, r²SCAN+rVV10 passed none and missed 1, as the members' records say. A doped cell is one arrangement in one shape of cell, either of which can decide the sign of a change. Every method here puts undoped anatase, brookite and α-PbO₂-type TiO₂ below rutile, though all three are measured to lie above it."], "members": [{"member": "Mg", "note": "As the cell repeats, its added Sb and Mg atoms form endless sheets of sites under 4.7 Å apart.", "r²SCAN+rVV10": 8.3, "PBEsol": 11.4, "LDA": 2.3, "HSE06": 30.4}, {"member": "Zn", "note": "As the cell repeats, its added Sb and Zn atoms form an endless network of sites under 4.7 Å apart.", "r²SCAN+rVV10": -2.1, "PBEsol": 2.0, "LDA": -3.2}]}]}